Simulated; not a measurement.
{"formula": "Gd2Ti2O7", "space_group": "Cmc2_1", "property": "electric field gradients and quadrupole couplings", "method": {"name": "r²SCAN", "program": "dft", "known_error": "In our tests on 74 crystals, none a known magnet or with a U, 83 quadrupole couplings lay typically 10% from the measured ones, but small ones can be far off, and in four salts with nearly degenerate d orbitals Fe's Mössbauer splittings were mostly 1.6 to 3 times too large."}, "notes": ["The gradients are for atoms at rest. Vzz is the tensor's principal value of largest size. A coupling is the size of eQVzz/h, for the isotope's tabulated quadrupole moment Q (Stone, IAEA, INDC(NDS)-0833, 2021). A site's number counts its element's sites in the structure's order.", "Spin–orbit coupling is left out, which can move the gradients at and beside Gd. In our tests it moved some heavy elements' by next to nothing, and Bi's in Bi₂Se₃ by over half.", "The gradient at Gd1 and Gd2 is less sure than the known error says: in our tests on three metals, Gd's was 0.4 to 1.6 times the measured one.", "The gradients are those of the magnetic state, whose order, uneven filling of the orbitals or slight distortion can give a site a gradient or an asymmetry that the structure's symmetry forbids. Where it makes a site's atoms differ, the largest is given. An NQR line leaves out the hyperfine field of that order, which would split it.", "The remaining notes are on the crystal's structure and ground state.", "In a wide-gap oxide of Ti, V, Nb, Ta, Mo or W, the gap in r²SCAN is typically 0 to 15% below the measured edge of absorption, by our tests.", "r²SCAN can choose the wrong magnetic order, or give one to a crystal that really has none."], "caution": "Some of these results are doubtful; see the notes after them.", "values": {"sites": {"Gd1": {"Vzz_1e21_V_per_m2": 26.0, "asymmetry": 0.16, "isotope": "155Gd", "quadrupole_coupling_size_MHz": 798, "highest_NQR_line_MHz": 401}, "Gd2": {"Vzz_1e21_V_per_m2": 21.0, "asymmetry": 0.1, "isotope": "155Gd", "quadrupole_coupling_size_MHz": 645, "highest_NQR_line_MHz": 323}, "Ti1": {"Vzz_1e21_V_per_m2": 2.72, "asymmetry": 0.55, "Vzz_axis": "towards a neighbouring O", "isotope": "49Ti", "quadrupole_coupling_size_MHz": 16.3, "highest_NQR_line_MHz": 3.38}, "Ti2": {"Vzz_1e21_V_per_m2": -2.59, "asymmetry": 0.3, "Vzz_axis": "towards a neighbouring O", "isotope": "49Ti", "quadrupole_coupling_size_MHz": 15.5, "highest_NQR_line_MHz": 3.28}, "O1": {"Vzz_1e21_V_per_m2": 1.83, "asymmetry": 0.71, "isotope": "17O", "quadrupole_coupling_size_MHz": 1.13, "highest_NQR_line_MHz": 0.314}, "O2": {"Vzz_1e21_V_per_m2": -2.08, "asymmetry": 0.9, "isotope": "17O", "quadrupole_coupling_size_MHz": 1.29, "highest_NQR_line_MHz": 0.346}, "O3": {"Vzz_1e21_V_per_m2": -0.82, "asymmetry": 0.06, "isotope": "17O", "quadrupole_coupling_size_MHz": 0.51, "highest_NQR_line_MHz": 0.153}, "O4": {"Vzz_1e21_V_per_m2": -0.58, "asymmetry": 0.06, "isotope": "17O", "quadrupole_coupling_size_MHz": 0.359, "highest_NQR_line_MHz": 0.108}, "O5": {"Vzz_1e21_V_per_m2": 1.24, "asymmetry": 0.03, "isotope": "17O", "quadrupole_coupling_size_MHz": 0.766, "highest_NQR_line_MHz": 0.23}, "O6": {"Vzz_1e21_V_per_m2": 2.11, "asymmetry": 0.02, "isotope": "17O", "quadrupole_coupling_size_MHz": 1.31, "highest_NQR_line_MHz": 0.392}, "O7": {"Vzz_1e21_V_per_m2": -0.71, "asymmetry": 0.27, "isotope": "17O", "quadrupole_coupling_size_MHz": 0.437, "highest_NQR_line_MHz": 0.129}}}, "structure": {"cell": {"a": 3.755, "b": 25.129, "c": 5.617}, "sites": [["Gd", "4a", 0, 0.0476, 0], ["Gd", "4a", 0, 0.2049, 0.4392], ["Ti", "4a", 0, 0.3374, 0.495], ["Ti", "4a", 0, 0.4346, 0.0245], ["O", "4a", 0, 0.0474, 0.5781], ["O", "4a", 0, 0.149, 0.0568], ["O", "4a", 0, 0.2776, 0.7018], ["O", "4a", 0, 0.2983, 0.2292], ["O", "4a", 0, 0.3731, 0.8814], ["O", "4a", 0, 0.4107, 0.3606], ["O", "4a", 0, 0.4814, 0.7585]], "relaxed_in": "r²SCAN", "starting_structure": "a guess, made by putting other elements into another crystal's structure, and relaxing or resizing it with learned potentials"}, "ground_state": {"method": "r²SCAN", "program": "dft", "energy_above_hull_meV_per_atom": 30, "magnetic_order": "ferrimagnetic", "kind_of_order_is_decided_in_this_method": false}, "notes_on_the_results": {"notes": ["Where the asymmetry is near 1, Vzz's sign and axis say little.", "The remaining notes are on the crystal's structure and ground state.", "The crystal lies 30 meV per atom above another structure of this formula, one from the Materials Project in space group Fd-3m.", "The magnetic order is undecided, since the lowest states are too close to rank with confidence.", "The gap depends on the order: in r²SCAN and on the same k-points, another state, with opposed spins and no net moment, has a gap that is 0.11 eV wider."]}, "run_times": {"this_property": ["r²SCAN single point with electric field gradients (22 atoms, 160 k-points, spin-polarised): 95 s on 16 vCPUs (AMD EPYC)."]}}